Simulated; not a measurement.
{"formula": "CuTi2O2(PO4)2", "space_group": "P2_1/c", "property": "magnetic ordering temperature, exchange couplings and magnons", "method": {"name": "r²SCAN fit to collinear orders' energies, with a classical Monte Carlo", "program": "The DFT code and UppASD 6.0.2", "known_error": "Our tests had too few crystals with such spins to give its error."}, "notes": ["These values belong to the calculated collinear order, which may well not be the real one, and another order would have others.", "The couplings are from the energies of collinear orders, with the relaxed crystal held. 17 runs were made, in cells of up to 60 atoms. The k-meshes have 16 to 32 points.", "This fit gave KCuF₃ five times its measured temperature, so with spins on Cu its temperatures may be far too high.", "The model leaves out anisotropy, which can hold a collinear order against a small gain.", "The Curie–Weiss temperature is much rougher than an ordering temperature, and can have the wrong sign where couplings compete.", "A coupling's neighbours are the number of such pairs that an atom of its first site has, on average.", "With the same couplings, quantum spins S would have mean-field and Curie–Weiss temperatures (S + 1)/S times as large as these classical ones.", "The remaining notes are on the crystal's structure and ground state.", "r²SCAN can choose the wrong magnetic order, or give one to a crystal that really has none."], "caution": "Some of these results are doubtful; see the notes after them.", "structure": {"cell": {"a": 7.054, "b": 7.846, "c": 7.28, "beta": 119.1}, "sites": [["Cu", "2a", 0, 0, 0], ["Ti", "4e", 0.2627, 0.2184, 0.4645], ["P", "4e", 0.2501, 0.5976, 0.2521], ["O", "4e", 0.0565, 0.712, 0.1219], ["O", "4e", 0.1842, 0.0291, 0.8755], ["O", "4e", 0.2248, 0.1475, 0.2222], ["O", "4e", 0.3129, 0.0097, 0.6143], ["O", "4e", 0.4412, 0.7074, 0.4033]], "relaxed_in": "r²SCAN", "starting_structure": "a calculated one from the Materials Project"}, "values": {"curie_temperature_K": null, "mean_field_temperature_K": null, "curie_weiss_temperature_K": -2.3, "model_keeps_the_order": false, "magnon_bandwidth_meV": null, "mean_spins_with_what_they_induce_μB": {"Cu": 1.0}, "chief_couplings": [{"pair": "Cu–Cu", "distance_Å": 5.35, "neighbours": 4, "J_meV": 0.06}, {"pair": "Cu–Cu", "distance_Å": 7.05, "neighbours": 2, "J_meV": -0.01}, {"pair": "Cu–Cu", "distance_Å": 7.28, "neighbours": 2, "J_meV": -0.41}, {"pair": "Cu–Cu", "distance_Å": 7.31, "neighbours": 4, "J_meV": 0.0}, {"pair": "Cu–Cu", "distance_Å": 7.85, "neighbours": 2, "J_meV": 0.0}]}, "ground_state": {"method": "r²SCAN", "program": "dft", "energy_above_hull_meV_per_atom": 0, "magnetic_order": "ferromagnetic", "kind_of_order_is_decided_in_this_method": false}, "notes_on_the_results": {"notes": ["They are fitted to E = −Σ J e·e over pairs of unit vectors, so a positive J favours parallel spins. There are 6 couplings, out to 7.8 Å, which take in those of longer bonds. Of the couplings, 1 is too small to tell from none, and taken as none. The fit misses the energies by 0.00 meV per spin, where those energies span 0.95 meV per spin. One of the orders lies 0.71 meV per spin below the calculated order.", "All of one atom's couplings add up to: Cu −0.58 meV.", "Cooled in UppASD, the model ends in a spiral or canted state, 0.72 meV per spin below this order. In that state the Cu–Cu pairs at 5.35 Å that are parallel in this order have a mean cosine of +0.04, and the Cu–Cu pairs at 7.28 Å that are parallel in this order have a mean cosine of −1.00.", "In a classical Monte Carlo (UppASD) the cooled state orders at 0.84 K, against 3.3 K in mean field. Since that state isn't the collinear order that was calculated, neither of its temperatures is given as a value. In two directions or three the order has next to no stiffness against a slow twist, since its couplings are weak there, or cancel. The Monte Carlo's figure then rests on what little holds the order together, and on the shape of the sample that was simulated, so it isn't given as a value. Whether and where the real crystal orders would also depend on quantum fluctuations and on the anisotropy, which is left out.", "The remaining notes are on the crystal's structure and ground state.", "The magnetic order is undecided, since the lowest states are too close to rank with confidence.", "The gap depends on the order: in r²SCAN and on the same k-points, another state, with opposed spins and no net moment, has a gap that is 0.16 eV wider.", "Without a U, the gap in r²SCAN of a compound with moments on an open d shell can be several times too narrow."]}, "run_times": {"this_property": ["r²SCAN single point, 17 runs (spin-polarised): from 20 s (30 atoms, 32 k-points) to 58 s (60 atoms, 18 k-points) on 16 vCPUs, summing to 12 min.", "UppASD, classical Heisenberg Monte Carlo temperature scan with the model's ground state (2 spins and 14 couplings per cell, supercells of some thousands of spins): 21 s on 16 vCPUs (Intel Xeon).", "Together these used 3.3 vCPU-hours."]}}